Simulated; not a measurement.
{"formula": "RbAgPu2Te4", "space_group": "Cmcm", "property": "magnetic ground state among collinear orders", "method": {"name": "r²SCAN+rVV10", "program": "dft", "known_error": "On compounds of Ce, Yb and the actinides in our tests, it told rightly whether a magnet has a net moment or is an antiferromagnet in 29 of 41, and gave moments to 30 of 43 that have no magnetic order."}, "notes": ["The moments are spins alone, and a site's is that within a sphere whose radius is about 0.4 of its atom's shortest bond.", "A label such as Te2 counts that element's sites, in the structure's order.", "The values with spin–orbit coupling rest on a further run, with no atom moved and the spins started along c. All the others leave it out. A small change in an actinide's spin doesn't show that the coupling matters little.", "A partly filled 5f shell has several states in r²SCAN, and a calculation can end in one that is up to 0.1 eV per atom above the lowest, with another gap and another ranking of the magnetic orders.", "The moments on plutonium are the spins alone, without the orbital moment, which opposes the spin and is usually as large or larger. The real moments on plutonium, and their order, may be quite different, or they may vanish. With five 5f electrons plutonium's real moment is about 1 μB at most, and with six it is zero, so a larger spin here doesn't mean a larger real moment."], "caution": "Some of these results are doubtful; see the notes after them.", "structure": {"cell": {"a": 4.532, "b": 15.471, "c": 15.621}, "sites": [["Rb", "4c", 0, 0.1217, 0.25], ["Ag", "4c", 0, 0.8442, 0.25], ["Pu", "8f", 0, 0.3697, 0.065], ["Te", "4a", 0, 0, 0], ["Te", "4c", 0, 0.4474, 0.25], ["Te", "8f", 0, 0.2634, 0.607]], "relaxed_in": "r²SCAN+rVV10", "starting_structure": "a calculated one from the Alexandria database"}, "values": {"magnetic_order": "antiferromagnetic", "kind_of_order_is_decided_in_this_method": true, "net_moment_μB_per_formula_unit": 0.0, "site_moments_μB": {"Pu": [4.99, -4.99], "Te2": [0.05, -0.05], "Te3": [0.03, -0.03]}, "with_spin_orbit": {"sizes_of_spin_moments_μB": {"Pu": 4.81}}, "without_it_on_the_same_k_points": {"sizes_of_spin_moments_μB": {"Pu": 4.99}}, "list_of_orders": [{"order": "the ground state's order (spins opposed in all of the Pu–Pu pairs at 4.51 Å, none at 4.53 Å, all at 4.79 Å, none at 5.78 Å and all at 6.40 Å)", "energy_meV_per_magnetic_atom": -2.6}, {"order": "spins opposed in all of the Pu–Pu pairs at 4.51 Å, none at 4.53 Å, none at 4.79 Å, none at 5.78 Å and all at 6.40 Å", "energy_meV_per_magnetic_atom": -1.3}, {"order": "spins opposed in all of the Pu–Pu pairs at 4.51 Å, none at 4.53 Å, all at 4.79 Å, all at 5.78 Å and all at 6.40 Å", "energy_meV_per_magnetic_atom": -0.8}, {"order": "spins opposed in none of the Pu–Pu pairs at 4.51 Å, none at 4.53 Å, all at 4.79 Å, none at 5.78 Å and none at 6.40 Å", "energy_meV_per_magnetic_atom": -0.2}, {"order": "parallel spins", "energy_meV_per_magnetic_atom": 0}]}, "ground_state": {"method": "r²SCAN+rVV10", "program": "dft", "energy_above_hull_meV_per_atom": 0}, "notes_on_the_results": {"notes": ["By their coarse meshes of k-points, the list's energies can be several meV off.", "Spins are opposed in all of the Pu–Pu pairs at 4.51 Å and in none at 4.53 Å. The spins form alternating (010) layers, 3.7 to 4.0 Å apart. The pairs that Te bridges at over 140° are Pu–Te–Pu at 6.40 Å (180°), all opposed.", "This is the lowest state found from 13 collinear starts. The list's distances and energies, per Pu, are from rougher runs with fewer k-points, on the structure relaxed from parallel spins. With the full k-points, and relaxed only where that promised a gain, this state lies 2.5 meV per Pu below parallel spins. Relaxing this order promised next to no gain, so its structure is the one to which the parallel start relaxed. The list leaves out further states, from +0.4 up. In the list, the state at 0 is a metal.", "In r²SCAN+rVV10, a gap as narrow as this crystal's is often half the real one, or less."]}}